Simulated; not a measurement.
{"formula": "V2O3(SeO3)2", "space_group": "P2_1/c", "property": "relaxed structure and formation energy", "method": {"name": "r²SCAN", "program": "dft", "known_error": "On oxides and halides in our tests, it missed measured formation enthalpies by 0.07 eV per atom and volumes by 1% on average. Its competing phases and elements may have used any of our builds. Put on one zero, their energies agreed within 0.13 meV per atom in nine of ten, but about one magnetic run in fifty ended in another state."}, "notes": ["A learned potential took the relaxation's first steps, and DFT finished it. No distortion of lower symmetry was looked for, except any that an order of spins or orbitals brings, so the crystal may be unstable against one.", "The hull is built from a list of measured and predicted phases of these elements, in the same method. Most of those were relaxed by a learned potential and then loosely by DFT, which in a few left the potential's cell as it was.", "In our tests the cohesive energies of 22 transition metals missed by 0.4 eV per atom on average, and a compound carries its elements' errors in proportion.", "A label such as V1 counts that element's sites, in the structure's order.", "The formation energy is relative to bcc V, trigonal Se and O₂ molecules.", "In our tests on thirteen oxides of pentavalent V, the gap in r²SCAN was from 13% narrower than the measured one to 30% wider, and more often wider."], "structure": {"cell": {"a": 8.058, "b": 10.355, "c": 10.423, "beta": 126.72}, "sites": [["V", "4e", 0.0188, 0.1032, 0.2934], ["V", "4e", 0.3721, 0.0312, 0.7167], ["Se", "4e", 0.2445, 0.3366, 0.6329], ["Se", "4e", 0.3166, 0.6559, 0.8764], ["O", "4e", 0.0865, 0.7265, 0.7269], ["O", "4e", 0.1046, 0.5491, 0.3817], ["O", "4e", 0.1381, 0.5444, 0.149], ["O", "4e", 0.223, 0.5298, 0.926], ["O", "4e", 0.2358, 0.186, 0.2903], ["O", "4e", 0.2435, 0.1777, 0.577], ["O", "4e", 0.3682, 0.5747, 0.7641], ["O", "4e", 0.4479, 0.0886, 0.8823], ["O", "4e", 0.4955, 0.6388, 0.2666]], "relaxed_in": "r²SCAN", "before_relaxation": {"source": "a measured one from the Crystallography Open Database", "space_group": "P2_1/c", "cell": {"a": 8.056, "b": 10.365, "c": 10.292, "beta": 126.84}, "sites": [["V", "4e", 0.0252, 0.1083, 0.2966], ["V", "4e", 0.369, 0.0278, 0.7119], ["Se", "4e", 0.2459, 0.335, 0.6297], ["Se", "4e", 0.3177, 0.6539, 0.8761], ["O", "4e", 0.0855, 0.7229, 0.7263], ["O", "4e", 0.1033, 0.5532, 0.3822], ["O", "4e", 0.135, 0.5468, 0.146], ["O", "4e", 0.2285, 0.528, 0.9295], ["O", "4e", 0.238, 0.1894, 0.29], ["O", "4e", 0.2387, 0.1774, 0.5707], ["O", "4e", 0.3663, 0.573, 0.7609], ["O", "4e", 0.4448, 0.0857, 0.8817], ["O", "4e", 0.4953, 0.6427, 0.2691]]}}, "values": {"formation_energy_eV_per_atom": -1.672, "energy_above_hull_meV_per_atom": 0, "cohesive_energy_eV_per_atom": 4.75, "band_gap_eV": 2.14, "gap_is_direct": true, "least_direct_gap_eV": 2.14, "density_g_per_cm3": 3.85, "volume_Å3_per_atom": 13.41, "magnetic_order": "none", "dimensions_of_bonding": 3, "is_polar": false, "nearest_neighbours_Å": {"V–O": 1.56, "Se–O": 1.68}, "neighbours": {"V1": "6 O (1 at 1.57, 4 at 1.80 to 1.97 and 1 at 2.49 Å) [VO₆ octahedron, uneven bonds, angles 71 to 106°]", "V2": "5 O (1 at 1.56 and 4 at 1.75 to 2.03 Å) [VO₅ square pyramid; 1 more O at 2.58 Å]", "Se1 and Se2": "3 O at 1.68 to 1.74 Å [SeO₃ trigonal pyramid]", "O1, O4, O5, O7 and O9": "1 Se at 1.68 to 1.73 Å and 1 V at 1.91 to 2.03 Å (Se–O–V 120 to 135°)", "O2 and O8": "1 V at 1.56 to 1.57 Å", "O3": "2 V at 1.75 and 1.80 Å (145° apart)", "O6": "1 Se at 1.74 Å and 2 V at 1.92 and 2.49 Å"}, "shortest_distances_of_other_pairs_Å": {"V–V": 3.39}, "lowest_mixture_of_other_formulas": [{"formula": "(VO)2(SeO3)3", "space_group": "P2_1/c", "share_of_atoms": 0.821, "formation_energy_eV_per_atom": -1.494, "structure_is_from": "the Materials Project"}, {"formula": "V2O5", "space_group": "P4/n", "share_of_atoms": 0.179, "formation_energy_eV_per_atom": -2.478, "structure_is_from": "our own calculations"}], "energy_above_that_mixture_meV_per_atom": -2}, "measured": ["Measured at 293 K: a = 8.056 Å, b = 10.365 Å, c = 10.292 Å and β = 126.84° (Millet et al., Solid State Sciences 1, 279, 1999; COD 1519015). The relaxed volume is 1.4% larger. In the measured cell, the relaxed fractional coordinates put every atom within 0.07 Å of its measured place.", "Measured: volume 13.23 Å³/atom (293 K, diffraction)."], "notes_on_the_results": {"notes": ["Through its 6 O, V1 shares corners with 2 V (V–O–V 110 to 145°) and 4 Se. Through its 5 O, V2 shares corners with 2 V (V–O–V 110 to 145°) and 3 Se. Through its 3 O, Se1 shares corners with 4 V. Through its 3 O, Se2 shares corners with 3 V.", "The strongest bonds, judged by their lengths, form a three-dimensional network, which would be layers without the V–O bonds of 2.49 Å or more.", "The V₂O₅ in the mixture lies 12 meV per atom below a measured form, which is in space group Pmmn (COD 2020756).", "Another structure of this formula, one from the Materials Project in space group P2_1/c too, lies 4 meV per atom below the crystal, which counts as a tie, and its volume is about 2% larger.", "No moments survive from a start with parallel spins.", "The band gap is direct, at Γ."]}, "run_times": {"relaxation_and_ground_state": ["The learned potential PET-OMat, first guess at the structure, which DFT may not use (52 atoms): 13 s on 4 vCPUs (Intel Xeon).", "r²SCAN single point (52 atoms, 16 k-points, spin-polarised): 29 s on 16 vCPUs (Intel Xeon).", "r²SCAN single point (52 atoms, 60 k-points): 59 s on 4 vCPUs (AMD EPYC 9R45).", "r²SCAN relaxation (52 atoms, 16 k-points, 9 steps): 39 s on 16 vCPUs (AMD EPYC).", "r²SCAN single point with band energies (52 atoms, 16 k-points, bands at 68 k-points): 4 s on one H100 GPU.", "r²SCAN single point with band energies (52 atoms, 16 k-points, bands at 5 k-points): 16 s on 16 vCPUs (AMD EPYC).", "Together these used 27 vCPU-minutes and 4 s of an H100."]}}